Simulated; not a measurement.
{"formula": "KLu(SO4)2", "space_group": "R-3", "property": "refractive index and optical absorption", "method": {"name": "r²SCAN by independent particles, moved to HSE06's gap, without excitons, local fields, phonons or spin–orbit coupling", "program": "dft", "known_error": "In our tests on 54 crystals with direct gaps over 1.2 eV, it missed the refractive index measured below the gap by 3% on average, while Abbe numbers were about a quarter too high, and absorption near the edge was often only half the measured."}, "notes": ["r²SCAN puts lutetium's filled 4f level too high, so it may form the valence top here or mix into it, where a real crystal's doesn't.", "The onsets share the error of HSE06's gap. In our tests on 19 crystals other than halides to which it gave over 6 eV, HSE06 missed the measured gap, mostly an edge of absorption, by 0.65 eV on average, and was usually too narrow.", "The remaining notes are on the crystal's structure and ground state.", "The gap in r²SCAN is typically 20 to 30% too narrow, by our tests."], "structure": {"cell": {"a": 5.059, "c": 23.001}, "sites": [["K", "3a", 0, 0, 0], ["Lu", "3b", 0, 0, 0.5], ["S", "6c", 0, 0, 0.2464], ["O", "6c", 0, 0, 0.3092], ["O", "18f", 0.0223, 0.2861, 0.2234]], "relaxed_in": "r²SCAN", "starting_structure": "a calculated one, made by putting other elements into a structure from the Materials Project or the Crystallography Open Database and relaxing it with the learned potential PET-OMat"}, "values": {"refractive_index_at_long_wavelengths": 1.61, "electronic_permittivity": 2.58, "refractive_index_at_589_nm": 1.62, "refractive_index_at_589_nm_by_polarisation": {"across c": 1.61, "along c": 1.63}, "birefringence_at_long_wavelengths": 0.012, "birefringence_at_589_nm": 0.013, "abbe_number": 76, "onset_of_direct_absorption_at_1_per_μm_eV": 8.22, "onset_above_band_gap_eV": 0.38, "onset_of_direct_absorption_at_10_per_μm_eV": 8.31, "direct_absorption_at_589_nm_per_μm": 0, "efficiency_of_an_ideal_solar_cell_0.5_μm_thick_by_direct_absorption_percent": 0.0}, "ground_state": {"method": "r²SCAN", "program": "dft", "energy_above_hull_meV_per_atom": 0, "magnetic_order": "none"}, "notes_on_the_results": {"notes": ["Every transition is moved up by 1.17 eV, which makes the least direct gap 7.85 eV, as in HSE06. That is also its band gap.", "The transition across r²SCAN's least direct gap, at Γ, is forbidden or nearly so: its Kane energy 2|p|²/m is under 0.01 eV. The first transition at that point whose mean Kane energy is 1 eV or more lies 0.91 eV higher.", "Direct absorption that is under 1 per μm, but can still matter in a thick piece, begins at the least direct gap of 7.85 eV.", "The polarisations' onsets lie close together: their spread, from where one reaches 1 per μm to where all do, is 0.07 eV.", "Up to 15 eV, the mean ε₂, smoothed by 0.1 eV, has peaks of 2.0 at 9.0 eV, 3.8 at 11.4 eV, 2.5 at 13.8 eV and 2.5 at 14.4 eV."]}, "run_times": {"this_property": ["HSE06 single point (12 atoms, 32 k-points): 6 s on 16 vCPUs (AMD EPYC).", "r²SCAN single point with independent-particle optics (12 atoms, 108 k-points, 94 bands, k·p interpolation between the k-points): 38 s on 4 vCPUs (Intel Xeon).", "r²SCAN single point with independent-particle optics (12 atoms, 108 k-points, 1 k-point for the optics, 33 empty bands): 16 s on 4 vCPUs (Intel Xeon).", "Together these used 5.2 vCPU-minutes."]}}